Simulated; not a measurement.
{"formula": "CsSnI3", "space_group": "Pnma", "property": "relaxed structure and formation energy", "method": {"name": "r²SCAN+rVV10", "program": "our DFT code", "known_error": "On compounds with a large volume per atom in our tests, it missed measured formation enthalpies by 0.06 eV per atom and volumes by 1.7% on average. Its competing phases and elements may have used any of our builds. Put on one zero, their energies agreed within 0.13 meV per atom in nine of ten, but about one magnetic run in fifty ended in another state."}, "notes": ["A learned potential took the relaxation's first steps, and DFT finished it. No distortion of lower symmetry was looked for, except any that an order of spins or orbitals brings, so the crystal may be unstable against one.", "The values with spin–orbit coupling rest on a further run, with no atom moved. All the others leave it out. In our tests on six compounds, our DFT code and VASP differed by 0.01 eV per atom on average in the coupling's effect on the formation energy.", "The hull is built from a list of measured and predicted phases of these elements, in the same method. Most of those were relaxed by a learned potential and then loosely by DFT, which in a few left the potential's cell as it was.", "A label such as I1 counts that element's sites, in the structure's order.", "The formation energy is relative to bcc Cs, grey Sn and solid I₂.", "The gap of a halide in r²SCAN+rVV10 is typically 25 to 35% too narrow, by our tests.", "With spin–orbit coupling a gap in r²SCAN+rVV10 is usually too narrow, so it needn't be nearer the real one than the gap without."], "caution": "Some of these results are doubtful; see the notes after them.", "values": {"formation_energy_eV_per_atom": -1.071, "energy_above_hull_meV_per_atom": 0, "cohesive_energy_eV_per_atom": 2.79, "band_gap_eV": 2.3, "gap_is_direct": false, "least_direct_gap_eV": 2.37, "density_g_per_cm3": 4.84, "volume_Å3_per_atom": 43.35, "magnetic_order": "none", "formation_energy_with_spin_orbit_eV_per_atom": -1.053, "band_gap_with_spin_orbit_eV": 2.15, "least_direct_gap_with_spin_orbit_eV": 2.2, "dimensions_of_bonding": 3, "is_polar": false, "nearest_neighbours_Å": {"Sn–I": 2.99, "Cs–I": 3.87}, "neighbours": {"Cs": "9 I at 3.87 to 4.07 Å", "Sn": "6 I at 2.99 to 3.44 Å [SnI₆ octahedron, uneven bonds, angles 84 to 95°]", "I1": "1 Sn at 2.99 Å and 4 Cs (2 at 3.87 and 2 at 3.89 Å)", "I2": "2 Sn at 3.19 Å (95° apart) and 3 Cs (2 at 3.91 and 1 at 3.96 Å)", "I3": "3 Sn (2 at 3.22 and 1 at 3.44 Å) and 2 Cs at 3.95 and 4.07 Å"}, "lowest_mixture_of_other_formulas": [{"formula": "CsSn2I5", "space_group": "I4/mcm", "share_of_atoms": 0.686, "formation_energy_eV_per_atom": -0.859, "structure_is_by_analogy": true}, {"formula": "Cs4SnI6", "space_group": "R-3c", "share_of_atoms": 0.314, "formation_energy_eV_per_atom": -1.464, "structure_is_from": "OQMD"}], "energy_above_that_mixture_meV_per_atom": -22}, "measured": ["Measured at 300 K: a = 10.349 Å, b = 4.763 Å and c = 17.684 Å (Chung et al., Journal of the American Chemical Society, 2012; COD 4117956). The relaxed volume is 0.5% smaller. In the measured cell, the relaxed fractional coordinates put every atom within 0.03 Å of its measured place.", "Measured: volume 43.59 Å³/atom (300 K, diffraction)."], "structure": {"cell": {"a": 10.393, "b": 4.711, "c": 17.707}, "sites": [["Cs", "4c", 0.0856, 0.25, 0.1694], ["Sn", "4c", 0.3442, 0.25, 0.9383], ["I", "4c", 0.204, 0.25, 0.791], ["I", "4c", 0.3349, 0.25, 0.4993], ["I", "4c", 0.4678, 0.25, 0.1183]], "relaxed_in": "r²SCAN+rVV10", "before_relaxation": {"source": "a measured one from the Crystallography Open Database", "space_group": "Pnma", "cell": {"a": 10.349, "b": 4.763, "c": 17.684}, "sites": [["Cs", "4c", 0.0862, 0.25, 0.1696], ["Sn", "4c", 0.343, 0.25, 0.937], ["I", "4c", 0.204, 0.25, 0.7913], ["I", "4c", 0.3334, 0.25, 0.4993], ["I", "4c", 0.4694, 0.25, 0.1182]]}}, "notes_on_the_results": {"notes": ["Through its 6 I, Sn shares edges with 4 Sn. That count leaves out Cs.", "Another structure of this formula, one from the Materials Project in space group Pnma too but with its atoms arranged differently, lies 16 meV per atom above the crystal.", "The relaxed crystal is itself among the listed phases, one from the Materials Project, and the Materials Project or the COD lists a sample in its space group.", "No moments survive from a start with parallel spins.", "The band gap is indirect, from a point near k = (0, 0.17, 0) to a point near k = (0.46, 0, 0). The least direct gap lies at a point near k = (0.34, 0, 0). Here k is in the reciprocal axes of the conventional cell.", "Its band edges weren't searched for again with spin–orbit coupling, so its gap with that may be too wide."]}, "run_times": {"relaxation_and_ground_state": ["Our DFT code, r²SCAN+rVV10 single point, 2 runs (20 atoms): 23 s (8 k-points) and 84 s (12 k-points, spin-polarised) on 4 vCPUs (Intel Xeon).", "Our DFT code, r²SCAN+rVV10 relaxation, 2 runs (20 atoms): 11 s (48 k-points, 2 steps) and 21 s (12 k-points, 8 steps) on 16 vCPUs (AMD EPYC).", "Our DFT code, r²SCAN+rVV10 single point with band energies, 3 runs (20 atoms, 12 k-points): from 7 s (bands at 7 k-points) to 26 s (bands at 37 k-points) on 16 vCPUs, summing to 43 s.", "Our DFT code, r²SCAN+rVV10+SOC single point with band energies (20 atoms, 8 k-points, bands at 14 k-points): 77 s on 16 vCPUs (Intel Xeon).", "Together these used 48 vCPU-minutes."]}}